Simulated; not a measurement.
{"formula": "Ag2Ga2Te3Se", "space_group": "C2", "property": "Raman spectrum", "method": {"name": "harmonic modes at Γ, from force constants by displacements in r²SCAN+rVV10, and Born charges and Raman tensors by perturbation theory in r²SCAN, with Placzek's formula for a powder's areas at 532 nm and 300 K, off resonance", "program": "The DFT code, with our own scripts for the modes, their symmetries and their areas", "known_error": "In our tests on 40 insulators, half of 110 measured Raman lines were met within 1.4%, and nine in ten within 7%; the line of largest area was the one that is measured strongest in 8 of 10 crystals (whose spectra we took from memory), and no efficiency was set against a measured one."}, "notes": ["Strongest means of largest area. Widths aren't calculated, and a narrow line may stand taller.", "Only a few kinds of bond are examined in naming a mode's motion, so it may also stretch others.", "Stability away from Γ wasn't calculated.", "The values leave out spin–orbit coupling.", "The remaining notes are on the crystal's structure and ground state.", "r²SCAN+rVV10 puts Cu's and Ag's filled d levels too high, so such a compound's gap is typically 0.6 to 1.1 eV too narrow, and can close.", "With spin–orbit coupling a gap in r²SCAN+rVV10 is usually too narrow, so it needn't be nearer the real one than the gap without."], "caution": "Some of these results are doubtful; see the notes after them.", "structure": {"cell": {"a": 13.197, "b": 6.291, "c": 6.198, "beta": 117.02}, "sites": [["Ag", "4c", 0.1179, 0, 0.857], ["Ga", "4c", 0.1218, 0.4778, 0.3822], ["Te", "2a", 0, 0.7118, 0], ["Te", "4c", 0.2499, 0.7345, 0.7341], ["Se", "2b", 0, 0.2663, 0.5]], "relaxed_in": "r²SCAN+rVV10", "starting_structure": "a calculated one from the Open Quantum Materials Database"}, "values": {"lines_allowed_by_symmetry": 21, "strongest_line_cm-1": 146, "strongest_line_percent_of_area": 46, "strongest_line_efficiency_1e-9_per_cm_per_sr": 9300, "total_efficiency_1e-9_per_cm_per_sr": 20000, "lines": [{"frequency_cm-1": 24, "symmetry": "A", "area_percent_of_strongest": null, "kinetic_energy_and_motion": "Ag 57%, Te 33%"}, {"frequency_cm-1": 27, "symmetry": "B", "area_percent_of_strongest": null, "kinetic_energy_and_motion": "Ag 57%, Te 30%"}, {"frequency_cm-1": 53, "symmetry": "B", "area_percent_of_strongest": 9, "kinetic_energy_and_motion": "Ag 43%, Te 27%, Ga 25%"}, {"frequency_cm-1": 56, "symmetry": "A", "area_percent_of_strongest": 3, "kinetic_energy_and_motion": "Ag 69%, Te 20%"}, {"frequency_cm-1": 68, "symmetry": "A", "area_percent_of_strongest": 5, "kinetic_energy_and_motion": "Te 46%, Ga 29%, Ag 24%"}, {"frequency_cm-1": 70, "symmetry": "B", "area_percent_of_strongest": "<1", "kinetic_energy_and_motion": "Ga 36%, Te 28%, Ag 21%"}, {"frequency_cm-1": 116, "symmetry": "B", "area_percent_of_strongest": 5, "kinetic_energy_and_motion": "Ag 58%, Te 29%"}, {"frequency_cm-1": 118, "symmetry": "A", "area_percent_of_strongest": 5, "kinetic_energy_and_motion": "Ag 52%, Te 30%"}, {"frequency_cm-1": 129, "symmetry": "B", "area_percent_of_strongest": 2, "kinetic_energy_and_motion": "Te 74%, Ag 17%"}, {"frequency_cm-1": 133, "symmetry": "A", "area_percent_of_strongest": 48, "kinetic_energy_and_motion": "Te 69%, Ag 22%"}, {"frequency_cm-1": 133, "symmetry": "B", "area_percent_of_strongest": 9, "kinetic_energy_and_motion": "Te 70%, Ag 26%"}, {"frequency_cm-1": 140, "symmetry": "A", "area_percent_of_strongest": 11, "kinetic_energy_and_motion": "Te 60%, Ag 40%"}, {"frequency_cm-1": 146, "symmetry": "A", "area_percent_of_strongest": 100, "kinetic_energy_and_motion": "Se 44%, Te 29%, Ga 17%"}, {"frequency_cm-1": 153, "symmetry": "B", "area_percent_of_strongest": 2, "kinetic_energy_and_motion": "Se 44%, Te 37%"}, {"frequency_cm-1": 157, "symmetry": "B", "area_percent_of_strongest": 9, "kinetic_energy_and_motion": "Se 46%, Te 40%"}, {"frequency_cm-1": 199, "symmetry": "B", "area_percent_of_strongest": 3, "kinetic_energy_and_motion": "Ga 57%, Te 43%"}, {"frequency_cm-1": 203, "symmetry": "A", "area_percent_of_strongest": "<1", "kinetic_energy_and_motion": "Ga 65%, Te 35%"}, {"frequency_cm-1": 205, "symmetry": "A", "area_percent_of_strongest": "<1", "kinetic_energy_and_motion": "Ga 71%, Te 29%"}, {"frequency_cm-1": 210, "symmetry": "B", "area_percent_of_strongest": "<1", "kinetic_energy_and_motion": "Ga 74%, Te 25%"}, {"frequency_cm-1": 225, "symmetry": "A", "area_percent_of_strongest": 1, "kinetic_energy_and_motion": "Ga 63%, Se 33%; stretches Ga–Se"}, {"frequency_cm-1": 225, "symmetry": "B", "area_percent_of_strongest": "<1", "kinetic_energy_and_motion": "Se 51%, Ga 45%; stretches Ga–Se"}], "optical_modes_by_where_symmetry_allows_them": {"Raman and infrared": "10A + 11B"}, "mean_electronic_permittivity": 9.43}, "ground_state": {"method": "r²SCAN+rVV10", "program": "dft", "energy_above_hull_meV_per_atom": 9, "magnetic_order": "none"}, "notes_on_the_results": {"notes": ["Its lines under 50 cm⁻¹ aren't counted among the strongest, in the shares or in the efficiencies. They lie close to the laser's own line, and their areas go nearly as the inverse square of an unsure frequency. As calculated, and in percent of the strongest line above 50 cm⁻¹, those areas are 4 at 24 and 6 at 27 cm⁻¹.", "In the vibration at 146 cm⁻¹, with the largest move of an atom taken as 0.1 Å, the first-order changes of length include +0.03 to +0.04 Å for Ga–Te (2.62 to 2.63 Å long), −0.09 Å for Ag–Se (2.65 Å long) and −0.04 to +0.01 Å for Ag–Te (2.76 to 2.78 Å long, and changing most at 2.78).", "With a least direct gap of only 0.77 eV in r²SCAN+rVV10, the Raman strengths are rough, and in our test a gap of 1.2 eV gave ZnO the wrong strongest line. They grow fast as a gap narrows, so any error in the gap shows in them, and a laser of 2.33 eV that is near the real gap, or above it, gives other strengths, by resonance.", "Polar modes are given at their transverse frequencies, with only the Raman area that is scattered within about 15 cm⁻¹ of those. Their longitudinal and oblique waves scatter at other frequencies, up to 242 cm⁻¹, and are left out of the lines, the total and the shares."]}, "run_times": {"this_property": ["r²SCAN+rVV10 finite-difference Γ-point phonons with their ground state (8 atoms, 180 k-points): 3.3 min on 16 vCPUs (AMD EPYC).", "r²SCAN DFPT permittivity and Born charges with their ground state (8 atoms, 180 k-points, further k-points of its own for the field's response): 3.7 min on 16 vCPUs (AMD EPYC).", "r²SCAN DFPT Raman tensors and χ⁽²⁾ with their ground state (8 atoms, 4×4×4 k-mesh, 7×7×7 k-mesh for the density and further k-points of its own for the field's response): 47 min on 16 vCPUs (AMD EPYC).", "Together these used 14 vCPU-hours."]}}